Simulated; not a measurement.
{"formula": "PaCl5", "space_group": "C2/c", "property": "Bader charges", "method": {"name": "r²SCAN+rVV10, with Bader's analysis of the density", "program": "our DFT code", "known_error": "In our tests on over 100 crystals, our DFT code's and VASP's mean charges of an element differed by 0.01 e in the median, and by about 0.3 e at most, in perchlorates, where our DFT code's match a calculation with all the electrons."}, "notes": ["Sites are numbered by element in the order of the structure's list, and are given only where an element's atoms differ by 0.05 e or more.", "A Bader charge is not an oxidation state: in a salt it's usually smaller, and in an alloy it also counts how the atoms share the space.", "Our own script averages the atoms' charges, and gives any maximum of the density on a bond between two like atoms of a non-metal or metalloid to those atoms.", "The values leave out spin–orbit coupling.", "The remaining notes are on the crystal's structure and ground state.", "Few compounds of Pa have been made, so a missing competing phase is likelier than usual.", "Where empty 5f levels set the gap, that in r²SCAN+rVV10 can be far narrower than a hybrid functional's, and we haven't tested it against measurement.", "With spin–orbit coupling a gap in r²SCAN+rVV10 is usually too narrow, so it needn't be nearer the real one than the gap without."], "values": {"mean_charges_e": {"Pa": 2.66, "Cl": -0.53}, "charges_of_unlike_sites_e": {"Cl1": -0.51, "Cl2": -0.59, "Cl3": -0.49}, "mean_basin_volumes_Å3": {"Pa": 17.3, "Cl": 31.3}}, "structure": {"cell": {"a": 7.883, "b": 11.307, "c": 8.41, "beta": 106.9}, "sites": [["Pa", "4e", 0, 0.0727, 0.25], ["Cl", "4e", 0, 0.2939, 0.25], ["Cl", "8f", 0.0097, 0.131, 0.9374], ["Cl", "8f", 0.1717, 0.4326, 0.6573]], "relaxed_in": "r²SCAN+rVV10", "starting_structure": "a measured one from the Crystallography Open Database"}, "ground_state": {"method": "r²SCAN+rVV10", "program": "our DFT code", "energy_above_hull_meV_per_atom": 0, "magnetic_order": "none"}, "notes_on_the_results": {"notes": ["The basins leave out 3% of the cell, where the density is under 0.001 electrons per bohr³."]}, "run_times": {"this_property": ["Our DFT code, r²SCAN+rVV10 single point with Bader charges (12 atoms, 120 k-points): 22 s on 16 vCPUs (AMD EPYC)."]}}